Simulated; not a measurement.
{"material": "amorphous Si₀.₆Be₀.₄O₁.₆ on GaN", "family": "amorphous insulators on GaN and silicon carbide", "design": {"channel": "GaN", "host": "Si", "guest": "Be", "share": 0.4, "nitrogen": 0}, "what": "one cell of amorphous Si₀.₆Be₀.₄O₁.₆", "formula": "Be19O77Si29", "method": "Quenched from the melt with the learned potential PET-MAD, which also gave the vibrations, and relaxed with its cell in r²SCAN (our DFT code). The gap with vibrations is from one snapshot, so its difference from the gap at rest is noisy. A gap is at Γ. It passes over one filled level for every 20 anions, and up to as many empty ones that are spread over fewer than ten atoms. The optical permittivity is from r²SCAN in VASP.", "check_against_measurements": {"summary": "Barriers for holes were compared with 18 photoemission values from three groups, mostly of simple oxides on GaN. A change of insulator within one group's values was 0.63 eV off, against 1.03 eV for predicting no change, but among the metal oxides alone it was hardly better than predicting no change. Barriers for electrons failed the same check (1.6 eV off, no better than no change), and oxynitrides, the interface's own dipole and the other properties are unchecked.", "properties": {"barrier for holes": {"bar": "missed, with an error in a change of 0.63 eV, where 0.5 was allowed and predicting no change gives 1.03", "least_change_taken_as_resolved": "0.65 eV"}}, "failed": {"barrier for electrons": "an error in a change of 1.63 eV, against a bar of 0.50 and 1.60 for predicting no change"}}, "known_limit": "Against 12 measured cases on GaN and SiC, ten of this method's conduction edges were within about 0.8 eV, as often high as low. MgO's was about 3 eV too low, and that of an oxide of Al and Ti 1.5 eV too high. So a change in the barrier for electrons between insulators was no better than predicting none.", "caveats": ["By our own rule, a cell is partly crystallised if its cations' strongest Bragg peak is over half a perfect crystal's. Glassy ones have 0.15 to 0.4 of it, and some lie between.", "The hybrid's gaps of these glasses can miss those of real films by about 2 eV either way. Silica's is 9.9 eV against a measured 8.9 (Afanas'ev and Stesmans, 2000), and MgO's barriers on GaN are 2.3 eV for holes and 0.1 for electrons, against a measured 1.2 and 2.8 (Supardan and colleagues, 2019)."], "quench_ps": 13.8, "partly_crystallised": false, "density_g_cm3": 2.239, "optical_permittivity_zz": 2.229, "gap_ev": {"r2scan": 5.717, "hse06": 6.813, "dielectric_dependent_pbe0": 9.633, "dielectric_dependent_pbe0_with_vibrations": 9.471}, "cations": {"Be": {"anions_around": 3.526, "median_bond_angstrom": 1.614}, "Si": {"anions_around": 4.0, "median_bond_angstrom": 1.621}}, "largest_force_left_ev_angstrom": 0.033, "structure_from_learned_potential": {"lattice_angstrom": [[11.859, 0.0, 0.0], [0.0, 11.859, 0.0], [0.0, 0.0, 11.859]], "sites_fractional": [["O", 0.3628, 0.7946, 0.2614], ["O", 0.01, 0.9212, 0.0366], ["O", 0.4334, 0.5783, 0.2653], ["O", 0.6808, 0.2036, 0.8283], ["Be", 0.7791, 0.7639, 0.5514], ["O", 0.3279, 0.113, 0.8633], ["Si", 0.3884, 0.3544, 0.7318], ["O", 0.0757, 0.4639, 0.4864], ["Be", 0.196, 0.7828, 0.6491], ["O", 0.478, 0.8545, 0.5859], ["O", 0.6397, 0.5434, 0.3366], ["O", 0.6228, 0.979, 0.1434], ["Si", 0.3949, 0.6973, 0.7955], ["O", 0.095, 0.8433, 0.726], ["Be", 0.1661, 0.9181, 0.4637], ["O", 0.5252, 0.0918, 0.735], ["Be", 0.6282, 0.4798, 0.0294], ["Be", 0.0874, 0.632, 0.899], ["Be", 0.9774, 0.8772, 0.7715], ["Be", 0.2769, 0.0619, 0.4023], ["Si", 0.368, 0.9299, 0.5609], ["O", 0.867, 0.0497, 0.1841], ["Si", 0.8921, 0.4723, 0.1825], ["Si", 0.9935, 0.2513, 0.2588], ["O", 0.3483, 0.0037, 0.1741], ["Be", 0.7625, 0.8755, 0.7066], ["Si", 0.8346, 0.0771, 0.3105], ["O", 0.6992, 0.1006, 0.3174], ["Be", 0.9969, 0.5344, 0.3983], ["O", 0.7663, 0.5002, 0.1407], ["O", 0.3652, 0.3677, 0.2368], ["Si", 0.3743, 0.1359, 0.1968], ["O", 0.8653, 0.8021, 0.7816], ["O", 0.507, 0.1549, 0.2157], ["O", 0.3058, 0.1691, 0.3142], ["O", 0.1462, 0.1023, 0.7297], ["Si", 0.0181, 0.7208, 0.539], ["Be", 0.1804, 0.8225, 0.8225], ["O", 0.3386, 0.0, 0.6777], ["O", 0.4762, 0.6632, 0.692], ["O", 0.1334, 0.7514, 0.9365], ["O", 0.252, 0.8531, 0.5459], ["Si", 0.8833, 0.6664, 0.7566], ["Si", 0.6329, 0.1077, 0.1956], ["O", 0.0408, 0.6531, 0.4237], ["O", 0.8308, 0.8859, 0.5861], ["O", 0.1992, 0.854, 0.1262], ["O", 0.0895, 0.3011, 0.3415], ["O", 0.9676, 0.9877, 0.835], ["O", 0.0301, 0.8585, 0.5011], ["O", 0.3303, 0.2093, 0.0867], ["Be", 0.155, 0.5868, 0.4995], ["Si", 0.0821, 0.4356, 0.0399], ["O", 0.9171, 0.511, 0.3077], ["O", 0.171, 0.0549, 0.4993], ["O", 0.563, 0.4596, 0.1388], ["O", 0.976, 0.0582, 0.5901], ["O", 0.131, 0.6752, 0.6019], ["O", 0.7943, 0.9679, 0.992], ["Si", 0.3939, 0.1084, 0.7346], ["O", 0.9858, 0.5193, 0.0885], ["Si", 0.1312, 0.8669, 0.0119], ["Si", 0.647, 0.6755, 0.3839], ["Si", 0.4622, 0.7077, 0.2278], ["O", 0.9035, 0.6823, 0.6098], ["Si", 0.1254, 0.3384, 0.4664], ["O", 0.3469, 0.4429, 0.639], ["O", 0.6777, 0.7705, 0.6441], ["Be", 0.8187, 0.1249, 0.0925], ["O", 0.5221, 0.3624, 0.7592], ["O", 0.266, 0.3473, 0.4522], ["O", 0.8759, 0.9809, 0.3971], ["O", 0.4642, 0.4386, 0.4467], ["O", 0.2841, 0.7677, 0.7568], ["O", 0.7773, 0.5886, 0.784], ["O", 0.9158, 0.3356, 0.1844], ["Si", 0.5545, 0.7182, 0.9838], ["O", 0.0588, 0.1828, 0.158], ["Be", 0.507, 0.5187, 0.3605], ["Si", 0.9217, 0.9947, 0.9593], ["Si", 0.5936, 0.3037, 0.8649], ["Si", 0.6387, 0.0723, 0.8093], ["O", 0.7617, 0.7243, 0.43], ["O", 0.0966, 0.2506, 0.5671], ["O", 0.4736, 0.7651, 0.8835], ["Be", 0.4334, 0.4669, 0.1721], ["Si", 0.2808, 0.8978, 0.2287], ["O", 0.3842, 0.0143, 0.4588], ["Be", 0.3214, 0.3006, 0.3346], ["O", 0.1684, 0.3821, 0.1247], ["O", 0.1581, 0.5169, 0.9472], ["Be", 0.2952, 0.3496, 0.1261], ["O", 0.6649, 0.4111, 0.9169], ["O", 0.2768, 0.5688, 0.471], ["O", 0.9197, 0.1332, 0.9955], ["Be", 0.694, 0.5368, 0.8633], ["Si", 0.0367, 0.2037, 0.0248], ["O", 0.5559, 0.668, 0.4887], ["Be", 0.3872, 0.1977, 0.9684], ["O", 0.9947, 0.6201, 0.8169], ["O", 0.4738, 0.7055, 0.0919], ["Si", 0.1001, 0.1165, 0.5987], ["O", 0.4966, 0.2502, 0.9419], ["O", 0.6167, 0.5986, 0.956], ["Si", 0.9242, 0.954, 0.5187], ["O", 0.5918, 0.0174, 0.9276], ["Si", 0.662, 0.9442, 0.0183], ["O", 0.3555, 0.4542, 0.0484], ["O", 0.6506, 0.8103, 0.0033], ["O", 0.7055, 0.1797, 0.106], ["Si", 0.5494, 0.7405, 0.6047], ["O", 0.3496, 0.5879, 0.8627], ["O", 0.1953, 0.94, 0.9042], ["Si", 0.2991, 0.4831, 0.9296], ["Be", 0.6606, 0.4965, 0.2149], ["O", 0.5818, 0.746, 0.2845], ["O", 0.3591, 0.2292, 0.683], ["O", 0.9117, 0.1863, 0.3461], ["Si", 0.1907, 0.072, 0.8548], ["O", 0.0233, 0.3296, 0.9741], ["O", 0.1334, 0.1412, 0.9539], ["O", 0.2116, 0.943, 0.3373], ["O", 0.3091, 0.3747, 0.8453], ["O", 0.7226, 0.9879, 0.7517], ["Si", 0.3454, 0.4596, 0.503]]}, "structure_after_r2scan": {"lattice_angstrom": [[11.775, 0.08, -0.002], [0.08, 11.842, 0.188], [-0.002, 0.188, 11.8]], "sites_fractional": [["O", 0.3661, 0.7956, 0.2639], ["O", 0.0097, 0.9209, 0.0382], ["O", 0.436, 0.5775, 0.2666], ["O", 0.6832, 0.2, 0.8319], ["Be", 0.7797, 0.7636, 0.5512], ["O", 0.3287, 0.1125, 0.8634], ["Si", 0.3901, 0.3554, 0.7333], ["O", 0.0731, 0.4663, 0.48], ["Be", 0.1953, 0.7807, 0.651], ["O", 0.4797, 0.856, 0.5872], ["O", 0.6444, 0.5426, 0.3406], ["O", 0.6212, 0.98, 0.1468], ["Si", 0.3994, 0.6963, 0.7951], ["O", 0.093, 0.8395, 0.7277], ["Be", 0.1644, 0.919, 0.4651], ["O", 0.5273, 0.0953, 0.7324], ["Be", 0.6416, 0.4756, 0.0399], ["Be", 0.0877, 0.6315, 0.9015], ["Be", 0.9749, 0.8734, 0.7733], ["Be", 0.2733, 0.0623, 0.401], ["Si", 0.3678, 0.9319, 0.5626], ["O", 0.8664, 0.0532, 0.1837], ["Si", 0.893, 0.4779, 0.1745], ["Si", 0.9948, 0.2532, 0.2569], ["O", 0.3453, 0.006, 0.1731], ["Be", 0.7608, 0.8727, 0.7073], ["Si", 0.8338, 0.0814, 0.3094], ["O", 0.6974, 0.1055, 0.3156], ["Be", 0.9957, 0.5421, 0.3914], ["O", 0.763, 0.5013, 0.135], ["O", 0.3636, 0.3674, 0.2403], ["Si", 0.3697, 0.1377, 0.1961], ["O", 0.8629, 0.7978, 0.7834], ["O", 0.5028, 0.1561, 0.2149], ["O", 0.2998, 0.1693, 0.3129], ["O", 0.1444, 0.1012, 0.7292], ["Si", 0.0183, 0.7214, 0.5395], ["Be", 0.1805, 0.821, 0.8241], ["O", 0.3404, 0.0021, 0.6785], ["O", 0.4769, 0.6599, 0.6896], ["O", 0.132, 0.7493, 0.9405], ["O", 0.2524, 0.8547, 0.5495], ["Si", 0.883, 0.6627, 0.7582], ["Si", 0.6298, 0.1097, 0.1936], ["O", 0.0379, 0.6588, 0.4223], ["O", 0.8286, 0.886, 0.586], ["O", 0.2016, 0.8521, 0.1275], ["O", 0.0907, 0.3011, 0.3398], ["O", 0.9627, 0.9841, 0.8335], ["O", 0.0302, 0.8602, 0.5029], ["O", 0.3248, 0.2141, 0.0853], ["Be", 0.1541, 0.5881, 0.4958], ["Si", 0.0824, 0.4352, 0.0349], ["O", 0.9197, 0.5237, 0.2956], ["O", 0.1672, 0.0561, 0.4982], ["O", 0.5659, 0.4545, 0.1457], ["O", 0.9721, 0.0585, 0.5906], ["O", 0.1332, 0.6732, 0.6008], ["O", 0.7924, 0.9719, 0.9963], ["Si", 0.3948, 0.1097, 0.7341], ["O", 0.9831, 0.5218, 0.0747], ["Si", 0.1312, 0.8642, 0.0137], ["Si", 0.6502, 0.6759, 0.3823], ["Si", 0.4633, 0.7072, 0.2259], ["O", 0.9041, 0.6818, 0.6113], ["Si", 0.1232, 0.3401, 0.4645], ["O", 0.3446, 0.4464, 0.6402], ["O", 0.6783, 0.7673, 0.6438], ["Be", 0.8151, 0.1235, 0.0872], ["O", 0.5245, 0.3628, 0.7614], ["O", 0.2654, 0.3463, 0.4548], ["O", 0.8757, 0.9828, 0.3965], ["O", 0.4661, 0.4369, 0.4507], ["O", 0.2851, 0.7662, 0.7594], ["O", 0.7776, 0.5833, 0.785], ["O", 0.9169, 0.3417, 0.1829], ["Si", 0.5583, 0.7168, 0.9845], ["O", 0.0576, 0.1831, 0.1567], ["Be", 0.5104, 0.5181, 0.3641], ["Si", 0.9203, 0.9951, 0.9586], ["Si", 0.5963, 0.3015, 0.8696], ["Si", 0.6389, 0.0709, 0.8103], ["O", 0.7642, 0.7246, 0.4296], ["O", 0.091, 0.2517, 0.5664], ["O", 0.4815, 0.7641, 0.8782], ["Be", 0.4355, 0.4638, 0.1749], ["Si", 0.2803, 0.8983, 0.23], ["O", 0.3826, 0.0162, 0.4574], ["Be", 0.318, 0.2986, 0.3371], ["O", 0.1658, 0.3851, 0.1273], ["O", 0.1616, 0.5162, 0.9435], ["Be", 0.2938, 0.3526, 0.1286], ["O", 0.667, 0.4075, 0.9222], ["O", 0.2752, 0.5682, 0.4638], ["O", 0.9189, 0.1338, 0.991], ["Be", 0.6945, 0.5334, 0.8672], ["Si", 0.0363, 0.202, 0.022], ["O", 0.5563, 0.6711, 0.4857], ["Be", 0.3841, 0.2011, 0.9677], ["O", 0.9967, 0.6173, 0.818], ["O", 0.4705, 0.706, 0.0891], ["Si", 0.0965, 0.1167, 0.598], ["O", 0.4976, 0.2469, 0.945], ["O", 0.6223, 0.5972, 0.9609], ["Si", 0.9228, 0.9555, 0.5197], ["O", 0.5876, 0.0139, 0.9281], ["Si", 0.66, 0.9431, 0.0225], ["O", 0.3574, 0.4534, 0.051], ["O", 0.6523, 0.8088, 0.0108], ["O", 0.7013, 0.1808, 0.1], ["Si", 0.5503, 0.7395, 0.6028], ["O", 0.359, 0.585, 0.8644], ["O", 0.196, 0.937, 0.9037], ["Si", 0.3028, 0.4815, 0.93], ["Be", 0.662, 0.4951, 0.2198], ["O", 0.5859, 0.7439, 0.2774], ["O", 0.3593, 0.2329, 0.6829], ["O", 0.9107, 0.1888, 0.3443], ["Si", 0.1923, 0.0707, 0.8545], ["O", 0.0266, 0.3296, 0.9699], ["O", 0.1335, 0.1369, 0.9538], ["O", 0.2094, 0.9427, 0.3375], ["O", 0.3119, 0.3724, 0.8489], ["O", 0.7216, 0.9844, 0.7538], ["Si", 0.3444, 0.459, 0.5026]]}, "run_times": ["r²SCAN and HSE06 on the channel's crystal in our DFT code (4 atoms): 11 s on 16 vCPUs (Intel Xeon).", "melt, quench and vibrations of the glass with PET-MAD, 6 runs (125 atoms): 1,884 to 1,982 s each on 4 vCPUs (AMD EPYC).", "r²SCAN relaxation of the glass in our DFT code, 6 runs (125 atoms): 118 to 364 s each on 16 vCPUs (AMD EPYC).", "levels of the glass in our DFT code, once with HSE06 and twice with dielectric-dependent PBE0, 6 runs (125 atoms): 246 to 397 s each on 16 vCPUs (AMD EPYC, Intel Xeon).", "melt and quench of the insulator on the channel with PET-MAD, 10 runs (307 atoms): 826 to 3,410 s each on 16 vCPUs (AMD EPYC, Intel Xeon).", "r²SCAN relaxation of the stack in our DFT code, 10 runs (397 atoms): 290 to 1,645 s each on 16 vCPUs (AMD EPYC, Intel Xeon)."]}